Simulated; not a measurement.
{"formula": "Sc5Ru4Ga", "space_group": "P4/mmm", "property": "relaxed structure and formation energy", "method": {"name": "r²SCAN", "program": "dft", "known_error": "On alloys and other crystals with few anions or none in our tests, it missed measured formation enthalpies by 0.05 eV per atom and volumes by 1.5% on average. Its competing phases and elements may have used any of our builds. Put on one zero, their energies agreed within 0.13 meV per atom in nine of ten, but about one magnetic run in fifty ended in another state."}, "notes": ["A learned potential took the relaxation's first steps, and DFT finished it. No distortion of lower symmetry was looked for, except any that an order of spins or orbitals brings, so the crystal may be unstable against one.", "The hull is built from a list of measured and predicted phases of these elements, in the same method. Most of those were relaxed by a learned potential and then loosely by DFT, which in a few left the potential's cell as it was.", "In our tests the cohesive energies of 22 transition metals missed by 0.4 eV per atom on average, and a compound carries its elements' errors in proportion.", "The states at the Fermi level are averaged over about 0.1 eV.", "A label such as Sc1 counts that element's sites, in the structure's order.", "The formation energy is relative to hcp Sc (ferromagnetic in r²SCAN, unlike the real metal; the moments lower that metal by about 40 meV per Sc atom), hcp Ru and α-Ga.", "Our list of phases has no other structure of this formula, so none was compared."], "structure": {"cell": {"a": 3.23, "c": 16.091}, "sites": [["Sc", "1a", 0, 0, 0], ["Sc", "2g", 0, 0, 0.1955], ["Sc", "2g", 0, 0, 0.3884], ["Ru", "2h", 0.5, 0.5, 0.0998], ["Ru", "2h", 0.5, 0.5, 0.299], ["Ga", "1d", 0.5, 0.5, 0.5]], "relaxed_in": "r²SCAN", "before_relaxation": {"source": "a calculated one from the Alexandria database", "space_group": "P4/mmm", "cell": {"a": 3.252, "c": 16.137}, "sites": [["Sc", "1a", 0, 0, 0], ["Sc", "2g", 0, 0, 0.1954], ["Sc", "2g", 0, 0, 0.3893], ["Ru", "2h", 0.5, 0.5, 0.0998], ["Ru", "2h", 0.5, 0.5, 0.3], ["Ga", "1d", 0.5, 0.5, 0.5]]}}, "values": {"formation_energy_eV_per_atom": -0.63, "energy_above_hull_meV_per_atom": 18, "cohesive_energy_eV_per_atom": 5.45, "band_gap_eV": 0.0, "states_at_fermi_level_per_eV_per_atom": 0.56, "unenhanced_sommerfeld_coefficient_mJ_per_K2_per_mol_of_atoms": 1.31, "density_g_per_cm3": 6.91, "volume_Å3_per_atom": 16.79, "magnetic_order": "none", "dimensions_of_bonding": 3, "is_polar": false, "nearest_neighbours_Å": {"Sc–Ru": 2.7, "Sc–Ga": 2.91}, "neighbours": {"Sc1": "8 Ru at 2.79 Å and 6 Sc (2 at 3.15 and 4 at 3.23 Å)", "Sc2": "8 Ru (4 at 2.76 and 4 at 2.83 Å) and 6 Sc (1 at 3.10, 1 at 3.15 and 4 at 3.23 Å)", "Sc3": "4 Ru at 2.70 Å, 4 Ga at 2.91 Å and 6 Sc (1 at 3.10, 4 at 3.23 and 1 at 3.59 Å)", "Ru1": "8 Sc (4 at 2.76 and 4 at 2.79 Å) and 6 Ru (2 at 3.21 and 4 at 3.23 Å)", "Ru2": "8 Sc (4 at 2.70 and 4 at 2.83 Å), 5 Ru (1 at 3.21 and 4 at 3.23 Å) and 1 Ga at 3.23 Å", "Ga": "8 Sc at 2.91 Å, 4 Ga at 3.23 Å and 2 Ru at 3.23 Å"}, "lowest_mixture_of_other_formulas": [{"formula": "Sc6Ru5Ga", "space_group": "Immm", "share_of_atoms": 0.8, "formation_energy_eV_per_atom": -0.641, "structure_is_from": "Alexandria"}, {"formula": "Sc3Ru2Ga", "space_group": "P4/mmm", "share_of_atoms": 0.2, "formation_energy_eV_per_atom": -0.678, "structure_is_from": "OQMD"}], "energy_above_that_mixture_meV_per_atom": 18}, "notes_on_the_results": {"notes": ["The relaxed crystal is itself among the listed phases, one from Alexandria.", "No lower state came from starting with parallel or opposed spins."]}, "run_times": {"relaxation_and_ground_state": ["The learned potential PET-MAD, first guess at the structure, which DFT may not use (10 atoms): 10 s on 4 vCPUs (AMD EPYC).", "r²SCAN single point, 10 runs (10 atoms): from 9 s (256 k-points, light settings) to 23 s (256 k-points, spin-polarised, light settings) on 4 vCPUs (AMD EPYC), summing to 2.6 min.", "r²SCAN single point, 2 runs (20 atoms, 128 k-points, spin-polarised, light settings): 10 to 12 s each on 16 vCPUs (AMD EPYC).", "r²SCAN relaxation, 2 runs (10 atoms): 7 s (256 k-points, 5 steps) and 11 s (512 k-points, 4 steps) on 16 vCPUs (AMD EPYC).", "r²SCAN single point with band energies (10 atoms, 288 k-points, bands at 145 k-points): 10 s on 16 vCPUs (AMD EPYC).", "Together these used 25 vCPU-minutes."]}}